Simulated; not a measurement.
{"formula": "Ta2RhIrGe2", "space_group": "Pm", "property": "band gap", "method": {"name": "HSE06, without phonons or spin–orbit coupling, but for the values that name the coupling", "program": "dft", "known_error": "In our tests on 13 compounds of Ru, Rh or Os without moments, to which it gave under 2.3 eV, HSE06's gap was always wider than the measured one, by 0.35 eV on average."}, "notes": ["The change that spin–orbit coupling makes to the gap is from HSE06 made self-consistent with it.", "Coordinates of k are in the reciprocal axes of the conventional cell."], "values": {"band_gap_eV": 1.62, "gap_type": "direct", "valence_top_at": "Γ", "conduction_bottom_at": "Γ", "least_direct_gap_eV": 1.62, "band_gap_with_spin_orbit_eV": 1.58, "least_direct_gap_with_spin_orbit_eV": 1.58}, "structure": {"cell": {"a": 7.299, "b": 4.214, "c": 13.975, "beta": 100.02}, "sites": [["Ta", "1a", 0, 0, 0], ["Ta", "1a", 0.2488, 0, 0.7499], ["Ta", "1a", 0.4988, 0, 0.5003], ["Ta", "1a", 0.7496, 0, 0.2487], ["Ta", "1b", 0.0012, 0.5, 0.5005], ["Ta", "1b", 0.2493, 0.5, 0.2486], ["Ta", "1b", 0.5, 0.5, 0.0006], ["Ta", "1b", 0.7513, 0.5, 0.7507], ["Rh", "1a", 0.1871, 0, 0.5628], ["Rh", "1a", 0.6875, 0, 0.0616], ["Rh", "1a", 0.9376, 0, 0.8131], ["Rh", "1b", 0.1867, 0.5, 0.0616], ["Ir", "1a", 0.4373, 0, 0.3122], ["Ir", "1b", 0.4376, 0.5, 0.8129], ["Ir", "1b", 0.6879, 0.5, 0.5627], ["Ir", "1b", 0.9373, 0.5, 0.3124], ["Ge", "1a", 0.1252, 0, 0.3758], ["Ge", "1a", 0.3742, 0, 0.1232], ["Ge", "1a", 0.6269, 0, 0.8757], ["Ge", "1a", 0.8771, 0, 0.6262], ["Ge", "1b", 0.1231, 0.5, 0.8753], ["Ge", "1b", 0.3729, 0.5, 0.6247], ["Ge", "1b", 0.6247, 0.5, 0.3749], ["Ge", "1b", 0.8743, 0.5, 0.1233]], "relaxed_in": "r²SCAN", "starting_structure": "a calculated one from the Open Quantum Materials Database"}, "ground_state": {"method": "r²SCAN", "program": "dft", "energy_above_hull_meV_per_atom": 0, "band_gap_eV": 1.19, "band_gap_with_spin_orbit_eV": 1.16, "magnetic_order": "none"}, "notes_on_the_results": {"notes": ["The conduction bands are as low at the zone-boundary point k = (0.5, 0.5, −0.5), to within 0.01 eV."]}, "run_times": {"this_property": ["HSE06 single point with band energies (24 atoms, 40 k-points, bands at 6 k-points): 79 s on 32 vCPUs (AMD EPYC).", "HSE06 single point with band energies (24 atoms, 8 k-points, bands at 1 k-point): 23 s on 16 vCPUs (AMD EPYC).", "HSE06+SOC single point with band energies (24 atoms, 8 k-points, bands at 1 k-point): 2.2 min on 32 vCPUs (AMD EPYC).", "Together these used 2.0 vCPU-hours."]}}